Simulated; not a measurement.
{"formula": "YTaO4", "space_group": "P2/c", "property": "Bader charges", "method": {"name": "r²SCAN, with Bader's analysis of the density", "program": "our DFT code", "known_error": "In our tests on over 100 crystals, our DFT code's and VASP's mean charges of an element differed by 0.01 e in the median, and by about 0.3 e at most, in perchlorates, where our DFT code's match a calculation with all the electrons."}, "notes": ["Sites are numbered by element in the order of the structure's list, and are given only where an element's atoms differ by 0.05 e or more.", "A Bader charge is not an oxidation state: in a salt it's usually smaller, and in an alloy it also counts how the atoms share the space.", "Our own script averages the atoms' charges, and gives any maximum of the density on a bond between two like atoms of a non-metal or metalloid to those atoms.", "The values leave out spin–orbit coupling.", "The remaining notes are on the crystal's structure and ground state.", "In a wide-gap oxide of Ti, V, Nb, Ta, Mo or W, the gap in r²SCAN is typically 0 to 15% below the measured edge of absorption, by our tests."], "structure": {"cell": {"a": 5.115, "b": 5.459, "c": 5.305, "beta": 96.47}, "sites": [["Y", "2e", 0, 0.2339, 0.25], ["Ta", "2f", 0.5, 0.6947, 0.25], ["O", "4g", 0.2513, 0.0841, 0.5994], ["O", "4g", 0.2683, 0.4367, 0.9925]], "relaxed_in": "r²SCAN", "starting_structure": "a measured one from the Crystallography Open Database"}, "values": {"mean_charges_e": {"Y": 2.3, "Ta": 2.98, "O": -1.32}, "charges_of_unlike_sites_e": {"O1": -1.28, "O2": -1.35}, "mean_basin_volumes_Å3": {"Y": 11.9, "Ta": 9.4, "O": 13.1}}, "ground_state": {"method": "r²SCAN", "program": "our DFT code", "energy_above_hull_meV_per_atom": 0, "magnetic_order": "none"}, "run_times": {"this_property": ["Our DFT code, r²SCAN single point with Bader charges (12 atoms, 280 k-points): 12 s on 4 vCPUs (AMD EPYC)."]}}